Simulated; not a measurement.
{"material": "Pa-3 CoS₂(100) on Pmmn CuTe(001)", "family": "joints between two conductors", "design": {"substrate": "CuTe", "film": "CoS2", "fit": 1}, "method": "One abrupt interface between two stoichiometric slabs in vacuum, at 0 K, with the film strained to the substrate. Indices are on the axes of each space group's standard setting. Each crystal was relaxed beforehand in r²SCAN+rVV10 in VASP. The learned potential PET-MAD ranked its faces and endings, and with D3 chose the arrangement, and but for magnetic metals and some other magnets set the film's thinning and inner displacements and each slab's far face, which DFT holds as they are. r²SCAN+rVV10 in our DFT code (PAW, 480 eV, dipole correction) relaxed up to 6 Å on each side of the interface, and the same atoms of each slab alone, for up to three pairs of endings. The values are those of the pair with the highest work of separation less the cost of its two cuts, which is the potential's less what the bare slabs gain in DFT.", "check_against_measurements": {"summary": "The works were compared with published values for 30 pairs. The 6 pairs of solid elements, whose values rest on estimated surface energies, were 0.27 J/m² off (root mean square), but the 24 of a metal on a carbide, nitride or boride, mostly measured as liquid drops and then raised by 28% (the median by which the solid metals' calculated surface energies exceed their liquids' measured surface tensions), were 1.3 J/m² too high on average, and their differences hardly beat predicting none (1.15 against 1.26 J/m²). The work functions of 41 faces, nearly all of elements, were 0.31 eV off, and 0.11 eV too low on average. Works between other compounds, and the distance, are unchecked. About a fifth of the library was added after this comparison: most of its magnets, ordered alloys and semimetals, every crystal of over 24 atoms, and those with Pr, Nd or a noble gas.", "properties": {"work of separation": {"bar": "missed, with an error in a change of 1.18 J/m², against a bar of 0.45 and 1.44 for predicting no change", "least_change_taken_as_resolved": "1.45 J/m²"}, "contact potential": {"bar": "missed, with an error in a change of 0.41 eV, against a bar of 0.30 and 0.82 for predicting no change", "least_change_taken_as_resolved": "0.45 eV"}}}, "warnings": ["r²SCAN often makes a magnetic metal's moments too large, as it may CoS₂'s.", "Nothing tests how far the two crystals would react in time, or whether this interface could be grown. Other faces, endings or oxygen contents can give very different values."], "substrate": {"formula": "CuTe", "space_group": "Pmmn", "lattice_lengths_A": [3.195, 3.984, 7.101], "face": "(001)", "cells_in_the_ending": 1, "outer_planes_before_relaxing": "Te, Cu at 1.7 Å, Cu at 2.2 Å", "on_the_relaxed_bare_face": "each element's outermost atom lies at a depth of 0.0 Å for Te and 1.7 Å for Cu", "bare_work_function_eV": 4.67}, "film": {"formula": "CoS2", "space_group": "Pa-3", "lattice_lengths_A": [5.504, 5.504, 5.504], "face": "(100)", "cells_in_the_ending": 1, "outer_planes_before_relaxing": "S₂, Co₂ at 0.6 Å, S₂ at 1.2 Å, S₂ at 2.8 Å", "on_the_relaxed_bare_face": "each element's outermost atom lies at a depth of 0.0 Å for S and 0.7 Å for Co", "note": "The lattice lengths are the unstrained crystal's, and the bare levels the strained film's.", "bare_work_function_eV": 4.7}, "fit": "3 cells of CoS₂(100) on 7 of CuTe(001), with [011] along [2-10], in 89.1 Å² and 146 atoms; the film is strained by +1.4% and −3.4% in the plane and +1.1% along its normal", "values": {"work_of_separation_J_per_m2": 0.3, "shortest_distance_across_A": 3.44, "contact_potential_eV": 0.04}, "standard_errors": {}, "definitions": {"work_of_separation_J_per_m2": "The energy to part the interface into two relaxed slabs, with the film still strained.", "shortest_distance_across_A": "The shortest distance between an atom of the substrate and one of the film.", "contact_potential_eV": "The film's work function less the substrate's, on the bare faces that join."}, "search": ["the learned potential PET-MAD, with D3's dispersion, relaxed 32 placings, and has a work of separation of 0.34 J/m² for this one", "CuTe ends, before relaxing and in one cell of its face, in Te, Cu at 1.7 Å, Cu at 2.2 Å", "CoS₂ ends, before relaxing and in one cell of its face, in S₂, Co₂ at 0.6 Å, S₂ at 1.2 Å, S₂ at 2.8 Å", "the potential has no spin, and was given Ni in place of Co", "in the search, magnetic CoS₂ kept its bulk's structure throughout"], "other_endings": [], "bonding": "shortest distance across 3.44 Å (S–Te, the film's atom first); contacts within 1.17 times their covalent radii and 0.7 Å of both atoms' shortest: none", "magnetism": ["bulk CoS₂ is ferromagnetic, with 1.0 µB on Co and 1.0 µB for each formula unit, which came lowest from 6 collinear starts in VASP's r²SCAN before it was relaxed, by 59 meV for each magnetic atom; longer and non-collinear orders weren't tried, and the real crystal's may differ", "in our DFT code's spheres, which differ from VASP's, its magnetic atoms nearest the interface have 1.0 µB on Co, against 1.0 µB on Co at the bare face; inside the slab they have 1.0 µB on Co", "with spins started as in the bulk, the joined cell has 29.9 µB, and its parts 30.0"], "moments_of_the_structures_atoms_bohr_magnetons": [-0.0, -0.0, -0.0, 0.0, 0.0, 0.0, 0.0, 0.0, 0.0, 0.0, 0.0, 0.0, 0.0, -0.0, 0.0, -0.0, 0.0, 0.0, 0.0, -0.0, -0.0, 0.0, 0.0, 0.0, 0.0, -0.0, -0.0, -0.0, -0.0, -0.0, -0.0, -0.0, -0.0, -0.0, -0.0, -0.0, -0.0, 0.0, -0.0, -0.0, -0.0, -0.0, -0.0, -0.0, 0.0, -0.0, -0.0, -0.0, 0.0, 0.0, -0.0, -0.0, 0.0, 0.0, 0.0, 0.0, -0.04, -0.04, 1.08, 1.08, -0.03, -0.03, 0.01, 0.01, 0.95, 0.98, -0.01, -0.02, -0.01, -0.01, 1.02, 0.99, -0.01, -0.0, -0.01, -0.02, 0.99, 1.04, 0.01, 0.0, -0.03, -0.02, 1.01, 1.0, -0.04, -0.04, -0.04, -0.04, 1.08, 1.08, -0.03, -0.03, 0.01, 0.01, 0.95, 0.98, -0.01, -0.02, -0.01, -0.01, 1.03, 0.99, -0.01, -0.0, -0.02, -0.02, 1.0, 1.02, 0.01, 0.0, -0.03, -0.03, 1.0, 1.02, -0.03, -0.04, -0.04, -0.04, 1.08, 1.08, -0.03, -0.03, 0.01, 0.01, 0.95, 0.98, -0.01, -0.02, -0.01, -0.01, 1.03, 0.99, -0.01, -0.0, -0.01, -0.02, 1.01, 1.02, 0.01, 0.0, -0.02, -0.02, 0.98, 0.98, -0.04, -0.04], "structure": {"cell_A": [[-6.39, 3.984, 0.0], [-3.195, -11.953, 0.0], [0.0, 0.0, 40.32]], "symbols": "Te Cu Cu Te Te Cu Cu Te Te Cu Cu Te Te Cu Cu Te Te Cu Cu Te Te Cu Cu Te Te Cu Cu Te Te Cu Cu Te Te Cu Cu Te Te Cu Cu Te Te Cu Cu Te Te Cu Cu Te Te Cu Cu Te Te Cu Cu Te S S Co Co S S S S Co Co S S S S Co Co S S S S Co Co S S S S Co Co S S S S Co Co S S S S Co Co S S S S Co Co S S S S Co Co S S S S Co Co S S S S Co Co S S S S Co Co S S S S Co Co S S S S Co Co S S S S Co Co S S", "substrate_atoms": 56, "positions_from_the_learned_potential_A": [[-4.79, -7.98, 7.05], [-4.79, -5.99, 8.71], [-6.38, -7.98, 9.23], [-6.39, -5.98, 10.88], [-4.78, -7.97, 13.96], [-4.8, -5.99, 15.63], [-6.38, -7.98, 16.16], [-6.34, -5.97, 17.83], [-4.79, -4.0, 7.05], [-4.79, -2.01, 8.71], [-6.38, -3.99, 9.23], [-6.39, -2.0, 10.88], [-4.76, -4.0, 13.97], [-4.79, -2.01, 15.6], [-6.38, -3.99, 16.17], [-6.34, -1.96, 17.8], [-4.79, -0.01, 7.05], [-4.79, 1.98, 8.71], [-6.38, -0.01, 9.23], [-6.39, 1.98, 10.88], [-4.76, -0.01, 13.95], [-4.8, 1.98, 15.62], [-6.35, 0.01, 16.14], [-6.35, 2.0, 17.84], [-7.99, -4.0, 7.05], [-7.99, -2.01, 8.71], [-3.19, -7.98, 9.23], [-3.2, -5.98, 10.88], [-7.95, -4.0, 13.96], [-7.93, -2.0, 15.62], [-3.13, -7.98, 16.1], [-3.16, -6.03, 17.78], [-1.6, -4.0, 7.05], [-1.6, -2.01, 8.71], [-3.19, -3.99, 9.23], [-3.2, -2.0, 10.88], [-1.58, -3.99, 13.97], [-1.54, -2.0, 15.64], [-3.17, -4.01, 16.14], [-3.19, -2.02, 17.77], [-1.6, -0.01, 7.05], [-4.79, -9.97, 8.71], [-3.19, -0.01, 9.23], [-3.2, 1.98, 10.88], [-1.57, -0.02, 13.96], [-4.76, -9.97, 15.59], [-3.18, -0.02, 16.12], [-3.15, 1.96, 17.78], [-7.99, -7.98, 7.05], [-7.99, -5.99, 8.71], [-6.38, 3.98, 9.23], [-3.2, -9.97, 10.88], [-7.96, -7.97, 13.97], [-7.92, -5.99, 15.64], [-9.54, -7.97, 16.14], [-3.22, -9.96, 17.78], [-4.98, -0.73, 33.27], [-5.94, -3.76, 33.27], [-7.18, -0.66, 32.66], [-3.98, -2.66, 32.66], [-2.98, -4.58, 32.05], [-2.02, -1.56, 32.05], [-4.68, -2.22, 30.49], [-5.64, -5.25, 30.49], [-1.32, -1.99, 29.88], [-3.45, -5.31, 29.88], [-3.28, -3.09, 29.27], [-2.32, -0.06, 29.27], [-4.98, -0.73, 27.71], [-5.94, -3.76, 27.71], [-7.18, -0.66, 27.1], [-3.98, -2.66, 27.1], [-2.98, -4.58, 26.49], [-2.02, -1.56, 26.49], [-4.68, -2.22, 24.93], [-5.64, -5.25, 24.93], [-1.32, -1.99, 24.32], [-3.45, -5.31, 24.32], [-3.28, -3.09, 23.71], [-2.32, -0.06, 23.71], [-4.98, -0.73, 22.15], [-5.94, -3.76, 22.15], [-7.18, -0.66, 21.54], [-3.98, -2.66, 21.54], [-2.98, -4.58, 20.93], [-2.02, -1.56, 20.93], [-9.24, -7.37, 33.27], [-7.01, 1.55, 33.27], [-1.85, 0.66, 32.66], [-5.05, 2.66, 32.66], [-4.05, 0.73, 32.05], [-6.28, -8.2, 32.05], [-5.75, 3.09, 30.49], [-6.71, 0.06, 30.49], [-5.58, -8.63, 29.88], [-4.51, -0.0, 29.88], [-4.34, 2.22, 29.27], [-6.58, -6.71, 29.27], [-9.24, -7.37, 27.71], [-7.01, 1.55, 27.71], [-1.85, 0.66, 27.1], [-5.05, 2.66, 27.1], [-4.05, 0.73, 26.49], [-6.28, -8.2, 26.49], [-5.75, 3.09, 24.93], [-6.71, 0.06, 24.93], [-5.58, -8.63, 24.32], [-4.51, -0.0, 24.32], [-4.34, 2.22, 23.71], [-6.58, -6.71, 23.71], [-9.24, -7.37, 22.15], [-7.01, 1.55, 22.15], [-1.85, 0.66, 21.54], [-5.05, 2.66, 21.54], [-4.05, 0.73, 20.93], [-6.28, -8.2, 20.93], [-3.92, -6.04, 33.27], [-4.88, -9.07, 33.27], [-6.11, -5.98, 32.66], [-2.92, -7.97, 32.66], [-8.31, -5.91, 32.05], [-7.34, -2.88, 32.05], [-3.62, -7.53, 30.49], [-4.58, -10.56, 30.49], [-6.64, -3.32, 29.88], [-8.77, -6.64, 29.88], [-8.6, -4.42, 29.27], [-7.64, -1.39, 29.27], [-3.92, -6.04, 27.71], [-4.88, -9.07, 27.71], [-6.11, -5.98, 27.1], [-2.92, -7.97, 27.1], [-8.31, -5.91, 26.49], [-7.34, -2.88, 26.49], [-3.62, -7.53, 24.93], [-4.58, -10.56, 24.93], [-6.64, -3.32, 24.32], [-8.77, -6.64, 24.32], [-8.6, -4.42, 23.71], [-7.64, -1.39, 23.71], [-3.92, -6.04, 22.15], [-4.88, -9.07, 22.15], [-6.11, -5.98, 21.54], [-2.92, -7.97, 21.54], [-8.31, -5.91, 20.93], [-7.34, -2.88, 20.93]], "relaxed_positions_A": [[-4.79, -7.98, 7.05], [-4.79, -5.99, 8.71], [-6.38, -7.98, 9.23], [-6.39, -5.98, 10.88], [-4.79, -7.97, 13.98], [-4.79, -5.99, 15.62], [-6.42, -7.97, 16.16], [-6.31, -5.96, 17.81], [-4.79, -4.0, 7.05], [-4.79, -2.01, 8.71], [-6.38, -3.99, 9.23], [-6.39, -2.0, 10.88], [-4.75, -4.01, 14.0], [-4.83, -2.01, 15.6], [-6.42, -3.99, 16.16], [-6.32, -1.95, 17.79], [-4.79, -0.01, 7.05], [-4.79, 1.98, 8.71], [-6.38, -0.01, 9.23], [-6.39, 1.98, 10.88], [-4.74, -0.01, 13.96], [-4.81, 1.97, 15.61], [-6.38, 0.02, 16.13], [-6.36, 2.0, 17.82], [-7.99, -4.0, 7.05], [-7.99, -2.01, 8.71], [-3.19, -7.98, 9.23], [-3.2, -5.98, 10.88], [-7.96, -3.99, 13.95], [-7.9, -1.99, 15.6], [-3.11, -7.98, 16.1], [-3.2, -6.05, 17.77], [-1.6, -4.0, 7.05], [-1.6, -2.01, 8.71], [-3.19, -3.99, 9.23], [-3.2, -2.0, 10.88], [-1.61, -3.98, 13.97], [-1.52, -1.99, 15.62], [-3.13, -4.02, 16.15], [-3.21, -2.02, 17.75], [-1.6, -0.01, 7.05], [-4.79, -9.97, 8.71], [-3.19, -0.01, 9.23], [-3.2, 1.98, 10.88], [-1.6, -0.01, 13.97], [-4.74, -9.97, 15.59], [-3.18, -0.02, 16.12], [-3.14, 1.97, 17.75], [-7.99, -7.98, 7.05], [-7.99, -5.99, 8.71], [-6.38, 3.98, 9.23], [-3.2, -9.97, 10.88], [-7.94, -7.98, 13.97], [-7.96, -5.99, 15.61], [-9.52, -7.98, 16.14], [-3.23, -9.97, 17.77], [-4.99, -0.71, 33.33], [-5.95, -3.74, 33.33], [-7.18, -0.65, 32.72], [-3.99, -2.64, 32.72], [-2.99, -4.57, 32.11], [-2.03, -1.54, 32.11], [-4.69, -2.2, 30.55], [-5.65, -5.23, 30.55], [-1.32, -1.98, 29.94], [-3.45, -5.3, 29.94], [-3.29, -3.08, 29.33], [-2.32, -0.05, 29.33], [-4.99, -0.71, 27.77], [-5.95, -3.74, 27.77], [-7.18, -0.65, 27.16], [-3.99, -2.64, 27.16], [-2.99, -4.57, 26.55], [-2.03, -1.54, 26.55], [-4.7, -2.2, 24.97], [-5.64, -5.24, 24.97], [-1.3, -2.0, 24.36], [-3.45, -5.32, 24.36], [-3.25, -3.11, 23.78], [-2.32, -0.08, 23.77], [-4.99, -0.75, 22.06], [-5.92, -3.79, 22.06], [-7.22, -0.7, 21.64], [-3.94, -2.66, 21.65], [-2.96, -4.49, 20.92], [-2.06, -1.5, 20.95], [-9.25, -7.35, 33.33], [-7.01, 1.57, 33.33], [-1.86, 0.68, 32.72], [-5.05, 2.67, 32.72], [-4.05, 0.74, 32.11], [-6.29, -8.18, 32.11], [-5.75, 3.11, 30.55], [-6.71, 0.08, 30.55], [-5.58, -8.62, 29.94], [-4.52, 0.01, 29.94], [-4.35, 2.23, 29.33], [-6.58, -6.69, 29.33], [-9.25, -7.35, 27.77], [-7.01, 1.57, 27.77], [-1.86, 0.68, 27.16], [-5.05, 2.67, 27.16], [-4.05, 0.74, 26.55], [-6.29, -8.18, 26.55], [-5.76, 3.11, 24.97], [-6.7, 0.07, 24.97], [-5.57, -8.64, 24.36], [-4.51, -0.01, 24.36], [-4.31, 2.2, 23.77], [-6.57, -6.73, 23.77], [-9.25, -7.4, 22.06], [-6.97, 1.53, 22.07], [-1.89, 0.63, 21.63], [-5.0, 2.64, 21.63], [-4.04, 0.78, 20.9], [-6.33, -8.14, 20.92], [-3.92, -6.03, 33.33], [-4.88, -9.06, 33.33], [-6.12, -5.96, 32.72], [-2.92, -7.95, 32.72], [-8.31, -5.9, 32.11], [-7.35, -2.87, 32.11], [-3.62, -7.52, 30.55], [-4.58, -10.55, 30.55], [-6.65, -3.31, 29.94], [-8.78, -6.63, 29.94], [-8.61, -4.41, 29.33], [-7.65, -1.38, 29.33], [-3.92, -6.03, 27.77], [-4.88, -9.06, 27.77], [-6.12, -5.96, 27.16], [-2.92, -7.95, 27.16], [-8.31, -5.9, 26.55], [-7.35, -2.87, 26.55], [-3.63, -7.52, 24.97], [-4.57, -10.55, 24.97], [-6.63, -3.33, 24.36], [-8.77, -6.65, 24.37], [-8.58, -4.44, 23.78], [-7.65, -1.41, 23.77], [-3.92, -6.06, 22.04], [-4.85, -9.1, 22.04], [-6.15, -6.01, 21.64], [-2.87, -7.98, 21.65], [-8.27, -5.84, 20.96], [-7.42, -2.85, 20.94]], "largest_force_eV_per_A": 0.035}, "run_times": ["structure search with the learned potential PET-MAD and D3 (146 atoms): 149 s on 16 vCPUs (AMD EPYC).", "r²SCAN+rVV10 relaxation of a slab in our DFT code, 3 runs (56 to 146 atoms): 49 to 748 s each on 16 vCPUs (AMD EPYC).", "r²SCAN+rVV10 single point of a slab in our DFT code (146 atoms): 458 s on 60 vCPUs (AMD EPYC).", "r²SCAN+rVV10 single point of a slab in our DFT code, 2 runs (56 to 90 atoms): 69 to 188 s each on 16 vCPUs (AMD EPYC)."]}